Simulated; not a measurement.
{"film": "amorphous InGaZnO₄ (cooled at 3 K/ps)", "defect": "one H in an oxygen vacancy", "method": "Plane-wave PAW DFT in VASP 6.6.1, with the potentials In_d, Ga_d_GW, Zn, O and H, at 450 eV, in a periodic amorphous cell of about 72 metal atoms, made self-consistent at the one k-point (¼, ¼, ¼). Each run begins with a rough one in PBEsol, which in a charged cell gives a BRMIX warning, as it starts from neutral atoms. Every run is a single point at a structure that r²SCAN relaxed in our DFT code, in a cell that a learned potential had quenched. A defect's structure is a minimum from a search about one site. It needn't be the lowest there, nor its charge the stable one. The cell has one defect for about 100 O, and a uniform background cancels any charge. Its O are matched to the perfect film's by the least movement, which also names any vacant site, and a distance from the defect is from the nearest of that site and its H. r²SCAN and LAK are meta-GGAs, and HSE06 is a screened hybrid. A quadrupole coupling, as NMR sees it, is C_Q = eQV_zz/h, where V_zz is the largest principal value in size of the electric field gradient at the nucleus, with the atoms at rest and no spin. η is that tensor's asymmetry, from 0 to 1, and near 1 the sign of C_Q means little. Q is 2.85783 for ²H, −25.58 for ¹⁷O, 772 for ¹¹⁵In, 107 for ⁷¹Ga and 122 for ⁶⁷Zn, in mb (Pyykkö, Mol. Phys. 116, 1328, 2018), the last good to 8%. The cores are frozen, so their polarisation is left out. The atoms described are any H, any hydroxyl's O, the nearest metal to any H on metal and, where electrons are trapped, the nearby metal or pair of metals whose spheres gain most s electrons in r²SCAN. Beside an H, those must also match the metals that hold the electrons in our DFT code. If that leaves no O or no metal, the most changed one is added, which is that within 4 Å whose 1s level the defect moves most, up or down. In, Ga and Zn count as bonded to O within 2.65, 2.35 and 2.5 Å, and to H within 2.45, 2.2 and 2.25, and H to O within 1.3.", "film's_making": "The film is modelled by 8 cubic, periodic and stoichiometric cells of 168 atoms, with no surface and no hydrogen of their own. A learned potential cooled each from a melt, at 3 K/ps from 1,900 to 700 K, at no pressure. r²SCAN relaxed the cells to zero pressure, though a cube keeps a shear stress of about 1 GPa, and aged them: it put a vacancy (neutral, and +2) or a proton at each O, or a hydride beside each metal atom, relaxed, undid that and relaxed again, and kept any form that was over 0.04 eV lower with no O–O or metal–metal bond. A wider search can still find lower ones. A sputtered or ALD film isn't made so, and its structure may differ.", "known_errors": "Against PySCF's r²SCAN with all electrons in 11 small molecules, the gradients at In, Ga and Zn were on average 10 to 12% too small with the usual potentials, and 2 to 4% with semicore ones, which free the next s and p shells. With either they were about 4% too small at O, and 3% too large at H. In four cells of amorphous InGaZnO₄, semicore potentials raised In's by 10%, Ga's by 9% and Zn's by 4%. No value here is corrected for that. In five defects' cells with the usual potentials, a cutoff of 600 eV or four k-points moved an element's in r²SCAN by under 1% on average. No larger cell was tried, and no second code has repeated a film.", "lab_check": "Against seven measured couplings of Zn, Ga and O in crystalline oxides and hydroxides, r²SCAN's median miss was 20%, which misses our bar of 15%, LAK's 20% and HSE06's 18%. r²SCAN's were 20 to 26% too small at three Ga, 43% at the one Zn, and up to 17% too large at three O. With semicore potentials, which we tried afterwards, its median miss was 18%. We found none at In or H, or in a film.", "series": "Quadrupole couplings: single H atoms in oxygen vacancies in amorphous InGaZnO₄ (cooled at 3 K/ps)", "cell": {"name": "cell 1, site 100", "atoms_with_no_defect": "In24 Ga24 Zn24 O96", "side_Å": 12.86, "film's_density_g/cm³": 5.88}, "charge": "−1", "hydrogen_is": "H on metal", "metals_about_the_vacant_site_in_the_perfect_film": "Ga3", "atoms_within_4_Å_of_the_defect_or_described_below,_by_their_numbers_in_this_cell,_xyz_in_Å": "the vacant site: -0.88 -0.49 0.26; H 167: 0.00 0.00 0.00; Ga 45: 0.29 -0.84 -1.24; O 138: -1.66 -2.27 0.30; Ga 24: -2.42 1.25 0.79; Ga 47: 0.50 0.50 2.33; O 129: 0.81 -1.27 1.98; O 126: -0.73 1.69 1.67; O 91: -0.98 1.52 -1.77; Ga 46: 0.02 -2.74 1.05; O 120: 0.98 -2.52 -0.63; O 136: 1.66 0.03 -2.22; O 131: -3.41 0.34 -0.56; O 137: -1.02 -1.35 -2.48; O 114: 1.21 2.87 -0.32; Zn 68: -2.72 -2.77 1.90; In 10: 0.87 2.36 -2.28; In 12: -2.47 0.30 -2.64; O 81: -3.15 0.94 2.41; In 6: -1.95 -3.20 -1.61; Ga 43: 3.21 -0.38 -1.28; Zn 50: -0.36 3.43 0.61; O 146: 2.02 1.51 2.59; O 115: -2.30 2.99 0.01; Zn 56: -4.53 -1.32 -0.38; O 76: 3.73 0.77 0.02; O 124: -0.29 0.24 4.04; O 85: -4.39 -1.88 1.45; In 17: -0.41 -5.41 0.71", "about_this_form": ["A wider search in r²SCAN has since found a lower form at this site and charge.", "In r²SCAN this form's highest filled level lies over the conduction edge or within 0.3 eV of it, so in a larger cell the band may take its electrons.", "Its H is bonded as at charge +1, and metals nearby trap the two further electrons. Except in Ga-rich films with no In, such forms nearly always lie over their site's form at +1 in HSE06, even with the Fermi level at the conduction edge."], "nuclei": [{"nucleus": "²H of atom 167", "is": "an H on metal", "neighbours_(and_how_many_O_each_metal_has)": "Ga at 1.53 Å (3 O); nearest O at 2.48 and 2.49 Å", "C_Q_MHz": {"r²SCAN": 0.09, "LAK": 0.094, "HSE06": 0.091}, "η": {"r²SCAN": 0.04, "LAK": 0.03, "HSE06": 0.04}}, {"nucleus": "¹⁷O of atom 138", "is": "the most changed O within 4 Å", "neighbours_(and_how_many_O_each_metal_has)": "Ga at 1.90 Å (3 O), Zn at 1.97 Å (4 O), In at 2.14 Å (5 O)", "from_the_defect_Å": 1.94, "in_the_perfect_film": "Ga at 1.80 Å (4 O), Zn at 1.96 Å (4 O), In at 2.16 Å (5 O)", "moved_from_there_Å": 1.53, "in_the_perfect_film_in_r²SCAN": {"C_Q_MHz": 4.69, "η": 0.69}, "C_Q_MHz": {"r²SCAN": 4.35, "LAK": 4.09, "HSE06": 4.62}, "η": {"r²SCAN": 0.99, "LAK": 1.0, "HSE06": 0.97}}, {"nucleus": "⁷¹Ga of atom 45", "is": "the nearest metal to an H on metal", "neighbours": "O at 1.87, 1.90 and 1.92 Å; H at 1.53 Å; nearest metal Ga at 2.96 Å", "from_the_defect_Å": 1.53, "in_the_perfect_film": "O at 1.89, 1.89, 1.90, 1.94 and 2.10 Å; nearest metal Ga at 2.78 Å", "moved_from_there_Å": 0.44, "in_the_perfect_film_in_r²SCAN": {"C_Q_MHz": -11.3, "η": 0.25}, "C_Q_MHz": {"r²SCAN": -31.0, "LAK": -31.1, "HSE06": -31.4}, "η": {"r²SCAN": 0.15, "LAK": 0.15, "HSE06": 0.14}}, {"nucleus": "⁷¹Ga of atom 46", "is": "a metal with a share of the trapped electrons", "neighbours": "O at 1.90, 1.91 and 1.95 Å; nearest metal In at 2.73 Å", "from_the_defect_Å": 2.55, "in_the_perfect_film": "O at 1.80, 1.81, 1.86 and 1.89 Å; nearest metal Ga at 2.78 Å", "moved_from_there_Å": 0.77, "s_electrons_gained_in_r²SCAN": 0.11, "in_the_perfect_film_in_r²SCAN": {"C_Q_MHz": -26.0, "η": 0.56}, "C_Q_MHz": {"r²SCAN": 14.7, "LAK": -16.0, "HSE06": 15.7}, "η": {"r²SCAN": 0.89, "LAK": 0.99, "HSE06": 0.93}}, {"nucleus": "¹¹⁵In of atom 17", "is": "a metal with a share of the trapped electrons", "neighbours": "O at 2.13, 2.15, 2.19 and 2.33 Å; nearest metal Ga at 2.73 Å", "from_the_defect_Å": 4.96, "in_the_perfect_film": "O at 2.11, 2.12, 2.15, 2.16 and 2.35 Å; nearest metal Ga at 3.28 Å", "moved_from_there_Å": 0.17, "s_electrons_gained_in_r²SCAN": 0.1, "in_the_perfect_film_in_r²SCAN": {"C_Q_MHz": -201, "η": 0.2}, "C_Q_MHz": {"r²SCAN": -143, "LAK": 143, "HSE06": 149}, "η": {"r²SCAN": 0.93, "LAK": 0.88, "HSE06": 0.96}}], "other_atoms_within_4_Å": {"columns": "the atom (and its neighbours), its distance from the defect in Å, C_Q in MHz in the perfect film in r²SCAN, the same here in r²SCAN, LAK and HSE06, and η here in r²SCAN", "rows": ["Ga 24 (4 O, was 5 O) 2.38 -13.1 31.8 31.9 33.0 0.40", "Ga 47 (4 O) 2.43 22.6 17.9 18.1 18.7 0.84", "O 129 (Ga2Zn) 2.48 4.75 5.41 5.07 5.57 0.89", "O 126 (InGa2Zn) 2.49 -2.69 3.51 3.43 3.55 0.53", "O 91 (In2Ga, was In2Ga2) 2.53 4.21 4.07 3.82 4.24 0.41", "O 120 (Ga3) 2.78 4.79 4.60 4.27 4.77 0.85", "O 136 (In2Ga2) 2.78 3.48 3.58 3.34 3.78 0.20", "O 131 (InGaZn2) 2.78 -2.29 -3.77 -3.66 -3.85 0.42", "O 137 (In3Ga) 2.88 -3.01 2.26 2.19 2.31 0.40", "O 114 (In2Zn) 3.13 6.14 6.59 6.14 6.80 0.27", "Zn 68 (4 O) 3.35 -14.1 15.6 15.8 15.8 0.52", "In 10 (5 O) 3.39 -318 -357 -353 -382 0.89", "In 12 (6 O) 3.40 -191 -213 -212 -227 0.77", "O 81 (In2Ga) 3.44 -5.05 -4.78 -4.46 -4.99 0.66", "In 6 (5 O, was 4 O) 3.46 -191 149 146 160 0.36", "Ga 43 (4 O) 3.48 24.3 20.6 20.8 21.7 0.52", "Zn 50 (4 O) 3.50 25.4 29.6 30.1 29.8 0.70", "O 146 (InGa2) 3.61 6.10 6.15 5.75 6.39 0.28", "O 115 (InGa2Zn) 3.76 -2.88 -2.95 -2.88 -3.01 0.53", "Zn 56 (4 O) 3.79 13.5 -13.5 -13.7 -14.0 0.92", "O 76 (In3Ga) 3.81 3.11 -2.91 -2.70 -3.03 0.94", "O 124 (InGaZn2) 3.90 -2.90 -2.45 -2.42 -2.47 0.84", "O 85 (InGaZn2, was GaZn2) 3.95 3.32 -2.13 -2.03 -2.21 0.91"]}, "run_times": ["r²SCAN ground state, with core levels and field gradients, in VASP, 2 runs (168 atoms): 471 to 619 s each on 16 vCPUs (Intel Xeon).", "LAK ground state, with core levels and field gradients, in VASP (168 atoms): 907 s on 16 vCPUs (AMD EPYC).", "HSE06 ground state, with core levels and field gradients, in VASP (168 atoms): 3,144 s on 16 vCPUs (AMD EPYC)."]}